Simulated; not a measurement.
{"material": "amorphous Sc₀.₆La₀.₄O₁.₅ on Si", "family": "amorphous insulators on silicon, germanium and other cubic channels", "design": {"channel": "Si", "host": "Sc", "guest": "La", "share": 0.4, "nitrogen": 0}, "what": "one periodic stack of amorphous Sc₀.₆La₀.₄O₁.₅ and Si(001), with two interfaces", "formula": "La18Sc26O82Si88", "method": "A stack is periodic, with two abrupt interfaces on Si(001), and has no native oxide, interlayer, hydrogen or fixed charge. The insulator has just enough extra anions to take the electrons of the faces' cut bonds. The insulator was melted and quenched between the faces by the learned potential PET-MAD, with every mass set to 25 u, under restraints that keep the channel whole, its back bonds free of anions, the anions apart and the film unpolarised. Then r²SCAN relaxed it for up to about eight steps at one k-point, with the channel's inner planes held, and lined up the two sides by the potentials at their atoms. The insulator's edges are medians over 6 cells of the glass alone, which PET-MAD quenched and r²SCAN relaxed. They are from PBE0 with 1/ε∞ of exact exchange, in one snapshot of PET-MAD's zero-point and 300 K vibrations. The channel's edges are HSE06's at r²SCAN's lattice, with the valence edge raised as spin–orbit coupling raises r²SCAN's. The code is our DFT code, but for the channel's lattice and spin–orbit shift and the glass's ε∞, which are VASP's.", "check_against_measurements": {"summary": "This method failed its check, against internal photoemission from one group on 12 channels and photoemission from seven groups on silicon. Between channels, a change in the insulator's conduction edge over the channel's valence edge was 0.68 eV off (root mean square), where 0.5 was allowed and predicting no change gives 0.70. A change of insulator was 0.69 eV off for electrons, against 0.64, and 0.87 for holes, against 0.92. Without silica, both were about twice as far off as predicting no change. Against internal photoemission, the conduction edges of insulators other than silica lay 0.5 eV too low on silicon, on average, and 0.5 eV too high on germanium. Barriers for holes were 0.7 eV too high on average, and Al₂O₃'s and HfO₂'s on silicon 0.9 to 2.3 eV too high. Nine of the alloy channels weren't compared, SiGe among them. The channel's gap, which the barrier for electrons subtracts, is unchecked, as are the density, the permittivity and the bonds.", "properties": {}}, "caveats": ["The potential feels no long-range field, and it sets where the ions near the interface end up, and so the interface's dipole. Melting eight pairs again in r²SCAN moved their mean barriers by up to 0.7 eV, and the standard errors leave that out.", "A stack has a gap if r²SCAN gives it over 0.3 eV at its one k-point. The others are averaged in, and the mean is unsound if they are the majority.", "By our own rule, a cell is partly crystallised if its cations' strongest Bragg peak is over half a perfect crystal's. Glassy ones have 0.15 to 0.4 of it, and some lie between.", "The hybrid's gaps of these glasses can miss those of real films by about 2 eV either way. Silica's is 9.9 eV against a measured 8.9 (Afanas'ev and Stesmans, 2000)."], "against_photoemission": "This very pair wasn't compared. In the check's LaScO₃ on Si, the insulator's conduction edge over the channel's valence edge is 0.18 eV below one group's measured value, and the barrier for holes is within 0.1 eV of what follows from that group's gap of the insulator. This design may miss by another amount.", "this_stack": {"electron_barrier_ev": 2.583, "hole_barrier_ev": 1.919, "r2scan_gap_at_one_k_point_ev": 0.025}, "mean_of_all_stacks": {"electron_barrier_ev": 1.966, "hole_barrier_ev": 2.535, "percent_with_a_gap": 90.0}, "partly_crystallised": false, "strongest_bragg_peak_of_the_cations": 0.298, "mean_atom_of_the_channel_faces": {"bonds_to_insulator_anions": 1.875, "bonds_to_insulator_cations": 0.0, "bonds_along_the_face": 0.125, "share_with_under_four_bonds": 0.0}, "largest_force_left_ev_angstrom": 0.057, "quench_ps": 13.8, "structure_from_learned_potential": {"lattice_angstrom": [[10.88, 0.0, 0.0], [0.0, 10.88, 0.0], [0.0, 0.0, 30.797]], "sites_fractional": [["Si", 0.0172, 0.0277, 0.4441], ["Si", 0.2348, 0.2271, 0.4439], ["Si", 0.9718, 0.4828, 0.4406], ["Si", 0.2717, 0.7752, 0.4483], ["Si", 0.4848, 0.9785, 0.4497], ["Si", 0.7606, 0.2772, 0.4418], ["Si", 0.5158, 0.5148, 0.4413], ["Si", 0.7281, 0.7197, 0.4426], ["Si", 0.1278, 0.3765, 0.4009], ["Si", 0.3752, 0.1157, 0.401], ["Si", 0.1292, 0.8813, 0.4019], ["Si", 0.37, 0.6286, 0.401], ["Si", 0.6227, 0.3783, 0.3961], ["Si", 0.8714, 0.1284, 0.3996], ["Si", 0.6243, 0.8744, 0.4018], ["Si", 0.8684, 0.6213, 0.3958], ["Si", 0.0006, 0.2514, 0.3548], ["Si", 0.2502, 0.999, 0.3539], ["Si", 0.0021, 0.7529, 0.356], ["Si", 0.2502, 0.5012, 0.3552], ["Si", 0.4964, 0.246, 0.3551], ["Si", 0.7494, 0.9986, 0.3556], ["Si", 0.4995, 0.7505, 0.3553], ["Si", 0.7477, 0.4987, 0.3511], ["Si", 0.125, 0.125, 0.3091], ["Si", 0.375, 0.375, 0.3091], ["Si", 0.125, 0.625, 0.3091], ["Si", 0.375, 0.875, 0.3091], ["Si", 0.625, 0.125, 0.3091], ["Si", 0.875, 0.375, 0.3091], ["Si", 0.625, 0.625, 0.3091], ["Si", 0.875, 0.875, 0.3091], ["Si", 0.0, 0.0, 0.265], ["Si", 0.25, 0.25, 0.265], ["Si", 0.0, 0.5, 0.265], ["Si", 0.25, 0.75, 0.265], ["Si", 0.5, 0.0, 0.265], ["Si", 0.75, 0.25, 0.265], ["Si", 0.5, 0.5, 0.265], ["Si", 0.75, 0.75, 0.265], ["Si", 0.125, 0.375, 0.2208], ["Si", 0.375, 0.125, 0.2208], ["Si", 0.125, 0.875, 0.2208], ["Si", 0.375, 0.625, 0.2208], ["Si", 0.625, 0.375, 0.2208], ["Si", 0.875, 0.125, 0.2208], ["Si", 0.625, 0.875, 0.2208], ["Si", 0.875, 0.625, 0.2208], ["Si", 0.0, 0.25, 0.1766], ["Si", 0.25, 0.0, 0.1766], ["Si", 0.0, 0.75, 0.1766], ["Si", 0.25, 0.5, 0.1766], ["Si", 0.5, 0.25, 0.1766], ["Si", 0.75, 0.0, 0.1766], ["Si", 0.5, 0.75, 0.1766], ["Si", 0.75, 0.5, 0.1766], ["Si", 0.125, 0.125, 0.1325], ["Si", 0.375, 0.375, 0.1325], ["Si", 0.125, 0.625, 0.1325], ["Si", 0.375, 0.875, 0.1325], ["Si", 0.625, 0.125, 0.1325], ["Si", 0.875, 0.375, 0.1325], ["Si", 0.625, 0.625, 0.1325], ["Si", 0.875, 0.875, 0.1325], ["Si", 0.9967, 0.9998, 0.0878], ["Si", 0.2536, 0.2477, 0.0873], ["Si", 0.9997, 0.4965, 0.0869], ["Si", 0.255, 0.7481, 0.0885], ["Si", 0.4949, 0.001, 0.0878], ["Si", 0.7502, 0.2537, 0.0863], ["Si", 0.5007, 0.4954, 0.0883], ["Si", 0.7532, 0.751, 0.0884], ["Si", 0.1277, 0.3685, 0.0429], ["Si", 0.3738, 0.1236, 0.0401], ["Si", 0.1274, 0.8733, 0.0462], ["Si", 0.3824, 0.6233, 0.0439], ["Si", 0.6214, 0.3761, 0.0404], ["Si", 0.8751, 0.1271, 0.0419], ["Si", 0.6212, 0.8738, 0.046], ["Si", 0.873, 0.6235, 0.0425], ["Si", 0.0208, 0.2292, 0.9952], ["Si", 0.2248, 0.0128, 0.9983], ["Si", 0.0341, 0.7207, 0.0028], ["Si", 0.2448, 0.5091, 0.0006], ["Si", 0.5169, 0.2288, 0.9932], ["Si", 0.7225, 0.0181, 0.0022], ["Si", 0.5446, 0.7101, 0.0029], ["Si", 0.7024, 0.5481, 0.0009], ["O", 0.1308, 0.2321, 0.6691], ["O", 0.446, 0.9089, 0.593], ["La", 0.7776, 0.9718, 0.8304], ["O", 0.8981, 0.3521, 0.7337], ["Sc", 0.5815, 0.3096, 0.6592], ["O", 0.3061, 0.5203, 0.8454], ["O", 0.6225, 0.7292, 0.5682], ["La", 0.7197, 0.9177, 0.5378], ["O", 0.1834, 0.3247, 0.8785], ["O", 0.0887, 0.4883, 0.8044], ["Sc", 0.7814, 0.1237, 0.6232], ["O", 0.7124, 0.448, 0.6562], ["O", 0.7701, 0.9403, 0.9621], ["Sc", 0.2267, 0.3599, 0.8145], ["Sc", 0.7201, 0.3401, 0.7615], ["La", 0.9999, 0.1732, 0.8712], ["O", 0.9082, 0.4382, 0.8774], ["O", 0.537, 0.4607, 0.5795], ["O", 0.3029, 0.4254, 0.7512], ["La", 0.6371, 0.0208, 0.7186], ["O", 0.9579, 0.973, 0.488], ["La", 0.8844, 0.6087, 0.8259], ["O", 0.7204, 0.5313, 0.949], ["O", 0.7146, 0.4414, 0.815], ["O", 0.6273, 0.1268, 0.9865], ["O", 0.523, 0.8611, 0.6893], ["O", 0.034, 0.7856, 0.6647], ["Sc", 0.4143, 0.5223, 0.7109], ["O", 0.6155, 0.6229, 0.4605], ["O", 0.3925, 0.8611, 0.463], ["O", 0.3027, 0.2599, 0.4898], ["O", 0.1732, 0.2032, 0.7756], ["O", 0.9013, 0.8259, 0.5678], ["O", 0.2222, 0.4848, 0.6014], ["Sc", 0.5695, 0.8074, 0.6286], ["O", 0.4992, 0.1564, 0.6839], ["O", 0.145, 0.7008, 0.7552], ["O", 0.4097, 0.39, 0.6633], ["O", 0.2829, 0.832, 0.8211], ["O", 0.5473, 0.9894, 0.8465], ["Sc", 0.0584, 0.9097, 0.5401], ["O", 0.4131, 0.2925, 0.8378], ["La", 0.1967, 0.5174, 0.5262], ["La", 0.1644, 0.8745, 0.894], ["O", 0.215, 0.7283, 0.4939], ["O", 0.0866, 0.6758, 0.8673], ["O", 0.5368, 0.4741, 0.8887], ["La", 0.0765, 0.5121, 0.7295], ["O", 0.7937, 0.7562, 0.4878], ["Sc", 0.979, 0.8045, 0.7445], ["O", 0.9097, 0.282, 0.6116], ["La", 0.3109, 0.2172, 0.7123], ["O", 0.7877, 0.1656, 0.8751], ["Sc", 0.551, 0.5902, 0.5327], ["Sc", 0.3934, 0.533, 0.6164], ["O", 0.0037, 0.5484, 0.4863], ["La", 0.0822, 0.488, 0.91], ["Sc", 0.8651, 0.3682, 0.668], ["Sc", 0.8621, 0.8376, 0.9229], ["O", 0.6329, 0.8657, 0.7747], ["O", 0.0048, 0.7711, 0.9548], ["La", 0.5209, 0.254, 0.5334], ["O", 0.1211, 0.1182, 0.9851], ["La", 0.121, 0.001, 0.6379], ["O", 0.0601, 0.0744, 0.5683], ["Sc", 0.3792, 0.3756, 0.9002], ["O", 0.7909, 0.1017, 0.5587], ["La", 0.3095, 0.8118, 0.7126], ["Sc", 0.895, 0.647, 0.5346], ["Sc", 0.3239, 0.8296, 0.5509], ["Sc", 0.6865, 0.5703, 0.6112], ["Sc", 0.2126, 0.1485, 0.5372], ["O", 0.642, 0.1755, 0.7782], ["O", 0.9544, 0.9544, 0.8884], ["O", 0.9147, 0.8174, 0.8035], ["Sc", 0.1159, 0.6534, 0.6261], ["O", 0.3907, 0.0386, 0.7734], ["O", 0.3069, 0.0177, 0.6682], ["O", 0.6964, 0.9531, 0.6261], ["O", 0.1154, 0.1399, 0.4615], ["Sc", 0.2011, 0.6529, 0.8174], ["O", 0.9756, 0.2893, 0.9506], ["La", 0.4999, 0.5077, 0.8116], ["O", 0.3483, 0.1669, 0.5793], ["O", 0.5778, 0.4363, 0.7355], ["O", 0.5339, 0.698, 0.8454], ["O", 0.8196, 0.8725, 0.7133], ["O", 0.4755, 0.4584, 0.4884], ["O", 0.5197, 0.6275, 0.6512], ["O", 0.9206, 0.0357, 0.656], ["O", 0.1711, 0.0483, 0.8546], ["O", 0.4749, 0.2768, 0.9462], ["O", 0.043, 0.6076, 0.5682], ["O", 0.7446, 0.2154, 0.6829], ["Sc", 0.4428, 0.0719, 0.6244], ["O", 0.8891, 0.629, 0.7457], ["La", 0.9078, 0.2543, 0.5358], ["O", 0.2838, 0.461, 0.9529], ["Sc", 0.4819, 0.8458, 0.8132], ["O", 0.3817, 0.642, 0.5557], ["O", 0.2716, 0.6281, 0.6726], ["O", 0.5401, 0.0353, 0.494], ["O", 0.705, 0.25, 0.4894], ["O", 0.8796, 0.3678, 0.4551], ["Sc", 0.1003, 0.3493, 0.6178], ["La", 0.9828, 0.1406, 0.7342], ["La", 0.6784, 0.6997, 0.7234], ["O", 0.5916, 0.2005, 0.6053], ["O", 0.9193, 0.1056, 0.7997], ["O", 0.7696, 0.7256, 0.8838], ["O", 0.1786, 0.818, 0.5903], ["O", 0.4441, 0.6716, 0.752], ["O", 0.1313, 0.6083, 0.9897], ["O", 0.1099, 0.3151, 0.5506], ["La", 0.7265, 0.3488, 0.8967], ["O", 0.7688, 0.5323, 0.5534], ["O", 0.7428, 0.7125, 0.6491], ["Sc", 0.6057, 0.6488, 0.903], ["O", 0.2664, 0.9385, 0.9567], ["Sc", 0.2146, 0.0123, 0.7947], ["Sc", 0.8609, 0.8534, 0.6483], ["Sc", 0.4957, 0.1369, 0.8157], ["O", 0.522, 0.7305, 0.9517], ["O", 0.0163, 0.4837, 0.6548], ["O", 0.2327, 0.9693, 0.5229], ["O", 0.1148, 0.9586, 0.7404]]}, "structure_after_r2scan": {"lattice_angstrom": [[10.88, 0.0, 0.0], [0.0, 10.88, 0.0], [0.0, 0.0, 30.797]], "sites_fractional": [["Si", 0.0171, 0.0247, 0.4456], ["Si", 0.2337, 0.2259, 0.4439], ["Si", 0.9713, 0.4825, 0.4398], ["Si", 0.2738, 0.7756, 0.4466], ["Si", 0.4872, 0.9791, 0.448], ["Si", 0.7565, 0.2782, 0.4402], ["Si", 0.5125, 0.518, 0.4398], ["Si", 0.7294, 0.7185, 0.443], ["Si", 0.128, 0.3763, 0.4004], ["Si", 0.3753, 0.1168, 0.4002], ["Si", 0.1274, 0.8806, 0.4014], ["Si", 0.3703, 0.6307, 0.3982], ["Si", 0.6194, 0.3793, 0.3946], ["Si", 0.8704, 0.1259, 0.4002], ["Si", 0.627, 0.8739, 0.4009], ["Si", 0.8693, 0.6229, 0.3953], ["Si", 0.9995, 0.25, 0.3554], ["Si", 0.2498, 0.9984, 0.3541], ["Si", 0.0023, 0.7532, 0.3555], ["Si", 0.2498, 0.5005, 0.3546], ["Si", 0.4954, 0.2457, 0.3543], ["Si", 0.75, 0.9986, 0.3552], ["Si", 0.5013, 0.7518, 0.3546], ["Si", 0.748, 0.4993, 0.3513], ["Si", 0.125, 0.125, 0.3091], ["Si", 0.375, 0.375, 0.3091], ["Si", 0.125, 0.625, 0.3091], ["Si", 0.375, 0.875, 0.3091], ["Si", 0.625, 0.125, 0.3091], ["Si", 0.875, 0.375, 0.3091], ["Si", 0.625, 0.625, 0.3091], ["Si", 0.875, 0.875, 0.3091], ["Si", 0.0, 0.0, 0.265], ["Si", 0.25, 0.25, 0.265], ["Si", 0.0, 0.5, 0.265], ["Si", 0.25, 0.75, 0.265], ["Si", 0.5, 0.0, 0.265], ["Si", 0.75, 0.25, 0.265], ["Si", 0.5, 0.5, 0.265], ["Si", 0.75, 0.75, 0.265], ["Si", 0.125, 0.375, 0.2208], ["Si", 0.375, 0.125, 0.2208], ["Si", 0.125, 0.875, 0.2208], ["Si", 0.375, 0.625, 0.2208], ["Si", 0.625, 0.375, 0.2208], ["Si", 0.875, 0.125, 0.2208], ["Si", 0.625, 0.875, 0.2208], ["Si", 0.875, 0.625, 0.2208], ["Si", 0.0, 0.25, 0.1766], ["Si", 0.25, 0.0, 0.1766], ["Si", 0.0, 0.75, 0.1766], ["Si", 0.25, 0.5, 0.1766], ["Si", 0.5, 0.25, 0.1766], ["Si", 0.75, 0.0, 0.1766], ["Si", 0.5, 0.75, 0.1766], ["Si", 0.75, 0.5, 0.1766], ["Si", 0.125, 0.125, 0.1325], ["Si", 0.375, 0.375, 0.1325], ["Si", 0.125, 0.625, 0.1325], ["Si", 0.375, 0.875, 0.1325], ["Si", 0.625, 0.125, 0.1325], ["Si", 0.875, 0.375, 0.1325], ["Si", 0.625, 0.625, 0.1325], ["Si", 0.875, 0.875, 0.1325], ["Si", 0.9977, 0.9998, 0.0876], ["Si", 0.2529, 0.2478, 0.0871], ["Si", 1.0, 0.4972, 0.0867], ["Si", 0.2547, 0.7487, 0.0883], ["Si", 0.4951, 0.0017, 0.0878], ["Si", 0.7503, 0.2535, 0.0862], ["Si", 0.5009, 0.4955, 0.0881], ["Si", 0.7541, 0.7518, 0.0885], ["Si", 0.1277, 0.3697, 0.0426], ["Si", 0.3754, 0.1256, 0.04], ["Si", 0.1291, 0.8747, 0.0455], ["Si", 0.3829, 0.6249, 0.044], ["Si", 0.624, 0.3786, 0.04], ["Si", 0.8768, 0.1282, 0.042], ["Si", 0.622, 0.8746, 0.0466], ["Si", 0.8756, 0.6265, 0.0423], ["Si", 0.0217, 0.2306, 0.9943], ["Si", 0.2269, 0.0153, 0.9977], ["Si", 0.0376, 0.7222, 0.0016], ["Si", 0.2464, 0.5098, 0.0008], ["Si", 0.5208, 0.2304, 0.9933], ["Si", 0.724, 0.0187, 0.0029], ["Si", 0.5455, 0.7122, 0.0035], ["Si", 0.7048, 0.5536, 0.0015], ["O", 0.1387, 0.2331, 0.6699], ["O", 0.4576, 0.9076, 0.5883], ["La", 0.7849, 0.9801, 0.8304], ["O", 0.8997, 0.3578, 0.7327], ["Sc", 0.589, 0.3026, 0.6532], ["O", 0.3098, 0.5297, 0.8458], ["O", 0.6336, 0.717, 0.5647], ["La", 0.7308, 0.9307, 0.5372], ["O", 0.1936, 0.3303, 0.8774], ["O", 0.099, 0.4951, 0.8032], ["Sc", 0.8, 0.123, 0.6204], ["O", 0.711, 0.4466, 0.6539], ["O", 0.7718, 0.9404, 0.9628], ["Sc", 0.2371, 0.365, 0.8132], ["Sc", 0.7286, 0.3541, 0.7639], ["La", 0.0088, 0.1826, 0.8705], ["O", 0.9213, 0.4517, 0.8776], ["O", 0.5392, 0.4631, 0.5765], ["O", 0.3189, 0.4281, 0.7517], ["La", 0.6466, 0.0263, 0.7175], ["O", 0.9612, 0.9661, 0.489], ["La", 0.8931, 0.6202, 0.8253], ["O", 0.7259, 0.5443, 0.9494], ["O", 0.7238, 0.4533, 0.8175], ["O", 0.6294, 0.127, 0.9868], ["O", 0.5348, 0.8671, 0.6853], ["O", 0.037, 0.7808, 0.6638], ["Sc", 0.4289, 0.5236, 0.7115], ["O", 0.6149, 0.6227, 0.4587], ["O", 0.394, 0.8627, 0.4594], ["O", 0.2993, 0.2601, 0.4896], ["O", 0.1786, 0.2116, 0.774], ["O", 0.904, 0.8243, 0.569], ["O", 0.2266, 0.4753, 0.5998], ["Sc", 0.5784, 0.8058, 0.6259], ["O", 0.5077, 0.1558, 0.6799], ["O", 0.151, 0.7056, 0.7523], ["O", 0.4228, 0.3919, 0.6635], ["O", 0.2901, 0.8423, 0.8157], ["O", 0.5552, 0.9999, 0.8442], ["Sc", 0.0619, 0.9086, 0.5435], ["O", 0.4223, 0.3031, 0.8369], ["La", 0.1999, 0.5111, 0.5256], ["La", 0.1683, 0.8839, 0.8918], ["O", 0.2239, 0.7209, 0.4915], ["O", 0.0961, 0.6887, 0.864], ["O", 0.5432, 0.4827, 0.8899], ["La", 0.0811, 0.515, 0.7287], ["O", 0.7961, 0.7536, 0.4878], ["Sc", 0.984, 0.8086, 0.7417], ["O", 0.9162, 0.2841, 0.613], ["La", 0.3211, 0.2192, 0.7113], ["O", 0.7948, 0.1794, 0.8724], ["Sc", 0.5343, 0.595, 0.5318], ["Sc", 0.3935, 0.5327, 0.6179], ["O", 0.9998, 0.5411, 0.4869], ["La", 0.1007, 0.5025, 0.9061], ["Sc", 0.8654, 0.3734, 0.6676], ["Sc", 0.8679, 0.8436, 0.923], ["O", 0.6379, 0.871, 0.7728], ["O", 0.0111, 0.7722, 0.9532], ["La", 0.5125, 0.253, 0.5322], ["O", 0.1231, 0.1206, 0.9848], ["La", 0.128, 0.9925, 0.6426], ["O", 0.0722, 0.0655, 0.5741], ["Sc", 0.3881, 0.3796, 0.9004], ["O", 0.8047, 0.1173, 0.5546], ["La", 0.3187, 0.8127, 0.7117], ["Sc", 0.8994, 0.6501, 0.5362], ["Sc", 0.3245, 0.8323, 0.5505], ["Sc", 0.6894, 0.5684, 0.6085], ["Sc", 0.2044, 0.1464, 0.5381], ["O", 0.6466, 0.1883, 0.7754], ["O", 0.9592, 0.9629, 0.8887], ["O", 0.9216, 0.8267, 0.8008], ["Sc", 0.1215, 0.6499, 0.626], ["O", 0.3972, 0.0543, 0.7709], ["O", 0.3195, 0.0167, 0.6666], ["O", 0.7091, 0.9513, 0.6184], ["O", 0.1155, 0.1372, 0.4595], ["Sc", 0.2109, 0.6616, 0.8144], ["O", 0.976, 0.2889, 0.9493], ["La", 0.5069, 0.5174, 0.813], ["O", 0.3476, 0.1642, 0.5774], ["O", 0.5948, 0.4626, 0.7382], ["O", 0.5365, 0.7091, 0.8462], ["O", 0.8233, 0.8724, 0.7104], ["O", 0.4615, 0.466, 0.4859], ["O", 0.5239, 0.6311, 0.6488], ["O", 0.9249, 0.0334, 0.6558], ["O", 0.1773, 0.0553, 0.852], ["O", 0.4802, 0.2778, 0.9461], ["O", 0.0555, 0.6167, 0.5655], ["O", 0.7513, 0.215, 0.6779], ["Sc", 0.4479, 0.0683, 0.6219], ["O", 0.8961, 0.6335, 0.7447], ["La", 0.8851, 0.3079, 0.5385], ["O", 0.2906, 0.4646, 0.9532], ["Sc", 0.4891, 0.8547, 0.8123], ["O", 0.3767, 0.6452, 0.5571], ["O", 0.2779, 0.6269, 0.6696], ["O", 0.5439, 0.0351, 0.4919], ["O", 0.6958, 0.2627, 0.4874], ["O", 0.8761, 0.3685, 0.4513], ["Sc", 0.1029, 0.3428, 0.6178], ["La", 0.9881, 0.1482, 0.7325], ["La", 0.6843, 0.7023, 0.7222], ["O", 0.5932, 0.1974, 0.5995], ["O", 0.9273, 0.1102, 0.7981], ["O", 0.7745, 0.7382, 0.8825], ["O", 0.1838, 0.8211, 0.5907], ["O", 0.4472, 0.6794, 0.751], ["O", 0.133, 0.6083, 0.9892], ["O", 0.1007, 0.3141, 0.5488], ["La", 0.74, 0.3618, 0.8971], ["O", 0.8012, 0.5113, 0.5579], ["O", 0.7477, 0.7103, 0.6461], ["Sc", 0.6112, 0.6584, 0.9033], ["O", 0.2686, 0.9437, 0.9553], ["Sc", 0.2207, 0.0202, 0.7919], ["Sc", 0.8652, 0.8505, 0.6451], ["Sc", 0.5037, 0.148, 0.814], ["O", 0.524, 0.7363, 0.9525], ["O", 0.0219, 0.4846, 0.6531], ["O", 0.2299, 0.9673, 0.52], ["O", 0.124, 0.9649, 0.736]]}, "definitions": "The barrier for holes is the channel's valence edge less the insulator's, and that for electrons is the insulator's conduction edge less the channel's. By our own rule, the glass's valence edge passes over one filled level for every 20 anions, which in oxides usually puts it 0.2 to 0.7 eV under the highest, and with nitrogen can put it further. Its conduction edge passes over up to as many empty levels that are spread over fewer than ten atoms.", "run_times": ["r²SCAN and HSE06 on the channel's crystal in our DFT code (8 atoms): 26 s on 16 vCPUs (Intel Xeon).", "melt, quench and vibrations of the glass with PET-MAD, 6 runs (100 atoms): 1,692 to 2,012 s each on 4 vCPUs (AMD EPYC).", "r²SCAN relaxation of the glass in our DFT code, 6 runs (100 atoms): 200 to 399 s each on 16 vCPUs (AMD EPYC, Intel Xeon).", "levels of the glass in our DFT code, once with HSE06 and twice with dielectric-dependent PBE0, 6 runs (100 atoms): 235 to 506 s each on 16 vCPUs (AMD EPYC, Intel Xeon).", "melt and quench of the insulator on the channel with PET-MAD, 10 runs (214 atoms): 553 to 5,271 s each on 16 vCPUs (AMD EPYC, Intel Xeon).", "r²SCAN relaxation of the stack in our DFT code, 10 runs (214 atoms): 145 to 315 s each on 16 vCPUs (AMD EPYC, Intel Xeon)."]}